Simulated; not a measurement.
{"material": "amorphous Si₇₈Al₂₂ oxynitride with 33% N", "family": "silicate glasses and oxynitrides", "design": {"base": "Si", "second": "Al", "second_percent": 22, "third": null, "third_percent": 0, "fourth": null, "fourth_percent": 0, "nitrogen": 33}, "nominal_atomic_percent": {"Al": 8.39, "N": 20.42, "O": 41.45, "Si": 29.74}, "method": "One cell of this glass, which learned potentials quenched from the melt and DFT then relaxed. One cell's values scatter about the glass's. Springs kept the hot anions from pairing. So fast a quench leaves more disorder than a real glass has, and the composition may really crystallise or unmix. VASP then calculated the cells in r²SCAN+rVV10 at one k-point, without spin. A cell counts as relaxed if no force is over 0.15 eV/Å. A learned potential proposes how the ions follow a strain or a field, and directions in which it slides are pinned. That can leave one cell's modulus a fifth too high. The moduli are Voigt's averages, an upper bound. Neighbours are counted within 1.32 times the cation's usual distance to its three nearest anions, and their means are over the cations. The mean bond length averages each kind of bond's median. The formation energy is from the elements' crystals and molecules, whose runs had their own cutoff and k-meshes, with no correction. The electrons' responses are plain r²SCAN's. The spectrum is of independent electrons on a finer mesh, with the empty bands raised by HSE06's shift. Tauc's line is fitted where α is 30,000 to 200,000 per cm, and no gap is given where it ends well below the cells' lowest transitions. The index is at 633 nm, from ε∞ in a finite field, with that spectrum's dispersion.", "check_against_measurements": {"summary": "Against measurements on dense films and bulk glasses of oxides and oxynitrides, this method's mean error, and its root-mean-square error in a change, were: density 1% low and 5% (45 cases); Young's modulus 18% low and 21% (29 cases); index 1% high and 3% (34 cases); dielectric constant κ 3% low and 37% (76 cases); Tauc gap 13% low and 23% (31 cases, and 1 with no value). Over amorphous materials of all sorts, they were 1% high and 2% for 50 bond lengths, and 1% high and 13% for 53 coordination numbers. No formation energy or thermal conductivity was compared.", "properties": {"density": {"bar": "met", "least_change_taken_as_resolved": "12%"}, "Young's modulus": {"bar": "missed, with an error in a change of 21% (23% among films), against a bar of 11% and 64% for predicting no change", "least_change_taken_as_resolved": "26%"}, "refractive index": {"bar": "missed, with an error in a change of 4.1% among films, against a bar of 3.5% and 19% for predicting no change", "least_change_taken_as_resolved": "7%"}, "dielectric constant κ": {"bar": "missed, with an error in a change of 37% (45% among films), against a bar of 15% and 90% for predicting no change", "least_change_taken_as_resolved": "57%"}, "Tauc gap": {"bar": "missed, with an error in a change of 23%, against a bar of 9% and 39% for predicting no change", "least_change_taken_as_resolved": "26%"}, "mean bond length": {"bar": "missed, with an error in a change of 2.7% among films, against a bar of 2% and 22% for predicting no change", "least_change_taken_as_resolved": "4%"}, "mean coordination number": {"bar": "missed, with an error in a change of 13% (15% among films), against a bar of 10% and 69% for predicting no change", "least_change_taken_as_resolved": "17%"}}}, "atoms_in_the_cell": {"Al": 8, "N": 20, "O": 42, "Si": 30}, "density_g_per_cm3": 2.713, "youngs_modulus_gpa": 123.118, "mean_coordination": 4.079, "mean_bond_length_angstrom": 1.712, "formation_energy_ev_per_atom": -2.272, "bulk_modulus_gpa": 96.008, "shear_modulus_gpa": 47.859, "failures": [], "structure_from_the_learned_potential": {"cubic_cell_side_angstrom": 10.714, "positions_angstrom": {"Al": [[0.422, 5.48, 8.043], [4.672, 3.625, 1.391], [7.346, 10.529, 10.615], [1.012, 10.131, 3.456], [6.471, 7.888, 5.261], [4.164, 9.102, 2.185], [9.746, 9.346, 0.917], [1.649, 6.822, 10.596]], "N": [[1.097, 4.736, 3.772], [5.667, 10.075, 2.411], [1.437, 5.302, 9.494], [10.634, 9.507, 7.564], [7.263, 7.238, 1.681], [6.46, 10.645, 8.943], [6.904, 1.299, 5.901], [4.921, 8.444, 8.54], [4.672, 1.27, 7.217], [4.294, 1.977, 2.281], [4.823, 4.397, 6.302], [2.219, 0.607, 0.951], [5.581, 6.368, 4.542], [1.83, 6.245, 1.65], [3.283, 3.74, 8.074], [8.01, 8.638, 7.997], [2.288, 9.012, 2.652], [5.882, 9.417, 6.292], [9.423, 6.0, 8.285], [7.116, 6.504, 6.473]], "O": [[7.394, 8.602, 3.953], [0.972, 8.588, 0.115], [6.015, 2.649, 9.132], [1.794, 0.571, 6.463], [1.944, 3.171, 1.964], [7.237, 6.349, 9.748], [0.605, 9.494, 4.954], [8.902, 0.709, 7.722], [4.885, 6.694, 10.712], [0.4, 7.258, 3.817], [3.892, 4.839, 2.709], [9.267, 5.652, 0.42], [3.557, 4.1, 0.125], [9.153, 10.023, 10.025], [6.097, 8.735, 0.005], [0.208, 10.218, 1.899], [0.703, 2.669, 5.58], [3.219, 2.61, 5.492], [4.644, 7.489, 2.391], [1.574, 5.029, 6.601], [8.076, 9.824, 1.487], [1.754, 2.521, 9.807], [9.831, 7.802, 1.636], [6.281, 3.819, 0.82], [10.078, 5.08, 5.414], [1.797, 0.021, 9.067], [2.51, 8.983, 7.187], [8.971, 2.097, 5.092], [1.885, 1.056, 3.714], [3.491, 6.635, 7.04], [3.554, 9.16, 0.489], [7.09, 4.022, 5.007], [6.75, 1.911, 3.33], [9.131, 5.671, 3.022], [8.964, 10.171, 5.492], [2.913, 6.782, 4.098], [9.576, 7.604, 6.06], [8.217, 3.833, 9.673], [2.894, 7.576, 9.461], [7.478, 1.515, 0.268], [4.735, 0.569, 4.548], [4.087, 1.106, 9.822]], "Si": [[8.566, 5.407, 9.689], [5.37, 1.2, 8.799], [2.5, 1.111, 10.04], [3.403, 5.064, 7.02], [5.434, 0.944, 3.079], [9.165, 9.912, 8.378], [8.835, 6.575, 1.698], [10.411, 5.807, 3.957], [1.941, 1.664, 5.333], [2.16, 4.732, 2.427], [7.38, 2.461, 4.737], [0.768, 4.243, 5.343], [4.46, 8.202, 10.171], [4.181, 2.846, 6.845], [6.331, 9.244, 7.954], [2.526, 3.958, 9.616], [7.034, 2.94, 10.39], [3.452, 7.949, 7.938], [10.118, 9.127, 5.937], [4.363, 6.344, 3.46], [6.448, 7.1, 0.23], [1.794, 9.638, 1.059], [6.218, 5.266, 5.648], [2.637, 1.718, 2.195], [8.515, 0.87, 6.14], [8.487, 7.091, 7.244], [5.521, 0.33, 5.961], [1.823, 7.344, 3.014], [1.484, 10.16, 7.595], [7.04, 8.918, 2.435]]}}, "structure_relaxed_by_dft": {"cubic_cell_side_angstrom": 10.716, "positions_angstrom": {"Al": [[0.417, 5.477, 8.029], [4.667, 3.641, 1.392], [7.32, 10.506, 10.625], [1.006, 10.134, 3.461], [6.465, 7.883, 5.266], [4.165, 9.119, 2.188], [9.746, 9.358, 0.912], [1.653, 6.825, 10.59]], "N": [[1.109, 4.76, 3.771], [5.677, 10.099, 2.384], [1.437, 5.314, 9.482], [10.638, 9.495, 7.576], [7.265, 7.236, 1.683], [6.468, 10.644, 8.931], [6.911, 1.284, 5.892], [4.923, 8.443, 8.545], [4.678, 1.269, 7.213], [4.297, 1.99, 2.285], [4.827, 4.396, 6.309], [2.222, 0.612, 0.954], [5.58, 6.359, 4.553], [1.842, 6.262, 1.647], [3.287, 3.742, 8.081], [8.012, 8.635, 7.993], [2.286, 9.019, 2.647], [5.872, 9.411, 6.289], [9.416, 5.991, 8.293], [7.116, 6.502, 6.477]], "O": [[7.381, 8.601, 3.957], [0.971, 8.591, 0.107], [6.016, 2.651, 9.127], [1.792, 0.58, 6.478], [1.944, 3.178, 1.976], [7.229, 6.331, 9.755], [0.612, 9.5, 4.964], [8.919, 0.715, 7.725], [4.884, 6.704, 0.015], [0.396, 7.273, 3.817], [3.898, 4.853, 2.71], [9.263, 5.644, 0.426], [3.541, 4.109, 0.136], [9.145, 10.017, 10.027], [6.116, 8.741, 10.712], [0.207, 10.224, 1.901], [0.705, 2.664, 5.569], [3.221, 2.608, 5.484], [4.671, 7.517, 2.415], [1.58, 5.016, 6.6], [8.077, 9.818, 1.489], [1.749, 2.522, 9.811], [9.833, 7.81, 1.627], [6.277, 3.833, 0.814], [10.088, 5.078, 5.422], [1.803, 0.014, 9.078], [2.514, 8.988, 7.185], [8.983, 2.098, 5.099], [1.894, 1.048, 3.716], [3.477, 6.632, 7.048], [3.562, 9.17, 0.491], [7.094, 4.016, 5.013], [6.766, 1.917, 3.327], [9.136, 5.681, 3.028], [8.966, 10.161, 5.506], [2.918, 6.801, 4.098], [9.586, 7.592, 6.068], [8.222, 3.817, 9.682], [2.9, 7.586, 9.465], [7.438, 1.499, 0.274], [4.747, 0.568, 4.536], [4.09, 1.108, 9.822]], "Si": [[8.566, 5.396, 9.694], [5.372, 1.196, 8.797], [2.499, 1.114, 10.046], [3.403, 5.061, 7.023], [5.446, 0.957, 3.067], [9.16, 9.912, 8.38], [8.841, 6.58, 1.698], [10.416, 5.816, 3.964], [1.946, 1.657, 5.332], [2.163, 4.745, 2.418], [7.393, 2.458, 4.739], [0.778, 4.237, 5.328], [4.461, 8.209, 10.174], [4.177, 2.843, 6.845], [6.335, 9.238, 7.95], [2.52, 3.964, 9.615], [7.027, 2.935, 10.395], [3.457, 7.953, 7.937], [10.129, 9.117, 5.946], [4.369, 6.356, 3.465], [6.453, 7.098, 0.234], [1.785, 9.647, 1.052], [6.219, 5.257, 5.655], [2.638, 1.725, 2.193], [8.523, 0.867, 6.142], [8.488, 7.084, 7.25], [5.519, 0.327, 5.958], [1.82, 7.353, 3.012], [1.481, 10.161, 7.603], [7.033, 8.921, 2.436]]}}, "run_times": ["melt and quench on the learned potential PET-MAD-S 1.6 (with VASP's single points, to correct its pressure), 6 runs (97 to 102 atoms): 6,674 to 8,398 s each on 4 vCPUs (AMD EPYC).", "r²SCAN+rVV10 relaxation in VASP, 6 runs (97 to 102 atoms): 180 to 763 s each on 16 vCPUs (AMD EPYC, Intel Xeon).", "r²SCAN response to a field in VASP, 4 runs (97 to 102 atoms): 345 to 1,116 s each on 16 vCPUs (AMD EPYC, Intel Xeon).", "r²SCAN+rVV10 force constants in VASP, 4 runs (97 to 102 atoms): 341 to 834 s each on 16 vCPUs (AMD EPYC, Intel Xeon).", "r²SCAN+rVV10 elastic constants in VASP, 6 runs (97 to 102 atoms): 628 to 1,330 s each on 16 vCPUs (AMD EPYC, Intel Xeon).", "HSE06 levels in VASP, 4 runs (97 to 102 atoms): 72 to 111 s each on 16 vCPUs (AMD EPYC, Intel Xeon).", "r²SCAN optical spectrum in VASP, 4 runs (97 to 102 atoms): 304 to 454 s each on 16 vCPUs (AMD EPYC, Intel Xeon)."]}